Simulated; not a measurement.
{"formula": "ScTa6Sn6", "space_group": "P6/mmm", "property": "relaxed structure and formation energy", "method": {"name": "r²SCAN", "program": "dft", "known_error": "On alloys and other crystals with few anions or none in our tests, it missed measured formation enthalpies by 0.05 eV per atom and volumes by 1.5% on average. Its competing phases and elements may have used any of our builds. Put on one zero, their energies agreed within 0.13 meV per atom in nine of ten, but about one magnetic run in fifty ended in another state."}, "notes": ["A learned potential took the relaxation's first steps, and DFT finished it. No distortion of lower symmetry was looked for, except any that an order of spins or orbitals brings, so the crystal may be unstable against one.", "The values with spin–orbit coupling rest on a further run, with no atom moved. All the others leave it out.", "The hull is built from a list of measured and predicted phases of these elements, in the same method. Most of those were relaxed by a learned potential and then loosely by DFT, which in a few left the potential's cell as it was.", "In our tests the cohesive energies of 22 transition metals missed by 0.4 eV per atom on average, and a compound carries its elements' errors in proportion.", "The states at the Fermi level are averaged over about 0.1 eV.", "A label such as Sn1 counts that element's sites, in the structure's order.", "Our list of phases has no other structure of this formula, so none was compared.", "r²SCAN puts grey tin, the reference for Sn, about 0.1 eV per atom too far below white tin, the metal (against the real difference in Mehl et al., arXiv:2010.07168). So a metal's formation energy can be about 0.1 eV too high for each Sn atom, as our fit to measured intermetallics also finds, with a wide scatter. That changes its energy above the hull only where elemental Sn is a competing phase."], "values": {"formation_energy_eV_per_atom": -0.179, "energy_above_hull_meV_per_atom": 0, "cohesive_energy_eV_per_atom": 5.67, "band_gap_eV": 0.0, "states_at_fermi_level_per_eV_per_atom": 0.16, "unenhanced_sommerfeld_coefficient_mJ_per_K2_per_mol_of_atoms": 0.38, "density_g_per_cm3": 11.25, "volume_Å3_per_atom": 20.93, "magnetic_order": "none", "formation_energy_with_spin_orbit_eV_per_atom": -0.186, "band_gap_with_spin_orbit_eV": 0.0, "states_at_fermi_level_with_spin_orbit_per_eV_per_atom": 0.16, "dimensions_of_bonding": 3, "is_polar": false, "nearest_neighbours_Å": {"Ta–Ta": 2.86, "Ta–Sn": 2.9, "Sc–Sn": 3.04}, "neighbours": {"Sc": "8 Sn (2 at 3.04 and 6 at 3.31 Å)", "Ta": "4 Ta at 2.86 Å and 6 Sn (2 at 2.90, 2 at 2.92 and 2 at 2.94 Å)", "Sn1": "6 Ta at 2.90 Å, 3 Sc at 3.31 Å and 3 Sn at 3.31 Å", "Sn2": "6 Ta at 2.92 Å and 3 Sn at 3.31 Å", "Sn3": "6 Ta at 2.94 Å, 1 Sc at 3.04 Å and 1 Sn at 3.50 Å"}, "shortest_distances_of_other_pairs_Å": {"Sc–Ta": 3.72}, "lowest_mixture_of_other_formulas": [{"formula": "ScTa6Sn5", "space_group": "R-3m", "share_of_atoms": 0.923, "formation_energy_eV_per_atom": -0.184, "structure_is_by_analogy": true}, {"formula": "Sn", "share_of_atoms": 0.077}], "energy_above_that_mixture_meV_per_atom": -9}, "structure": {"cell": {"a": 5.726, "c": 9.583}, "sites": [["Sc", "1a", 0, 0, 0], ["Ta", "6i", 0.5, 0, 0.2486], ["Sn", "2c", "1/3", "2/3", 0], ["Sn", "2d", "1/3", "2/3", 0.5], ["Sn", "2e", 0, 0, 0.3171]], "relaxed_in": "r²SCAN", "before_relaxation": {"source": "a guess, made by putting other elements into another crystal's structure, and relaxing or resizing it with learned potentials", "space_group": "P6/mmm", "cell": {"a": 5.699, "c": 9.662}, "sites": [["Sc", "1a", 0, 0, 0], ["Ta", "6i", 0.5, 0, 0.2477], ["Sn", "2c", "1/3", "2/3", 0], ["Sn", "2d", "1/3", "2/3", 0.5], ["Sn", "2e", 0, 0, 0.3182]]}}, "notes_on_the_results": {"notes": ["The formation energy is relative to hcp Sc (ferromagnetic in r²SCAN, unlike the real metal; the moments lower that metal by about 40 meV per Sc atom), bcc Ta and grey Sn.", "The relaxed crystal is itself among the listed phases, one built by analogy with a form of YNb₆Sn₆.", "No lower state came from starting with parallel spins."]}, "run_times": {"relaxation_and_ground_state": ["The learned potential PET-MAD, first guess at the structure, which DFT may not use (13 atoms): 17 s on 4 vCPUs (AMD EPYC).", "r²SCAN single point, 5 runs (13 atoms): from 8 s (144 k-points, light settings) to 20 s (486 k-points) on 4 vCPUs (AMD EPYC), summing to 80 s.", "r²SCAN relaxation (13 atoms, 196 k-points, 5 steps): 8 s on 16 vCPUs (Intel Xeon).", "r²SCAN single point with band energies (13 atoms, 196 k-points, bands at 90 k-points): 10 s on 16 vCPUs (AMD EPYC).", "r²SCAN single point with density of states (13 atoms, 75 k-points, 600-point k-mesh for the density of states): 20 s on 4 vCPUs (AMD EPYC).", "r²SCAN+SOC single point with density of states (13 atoms, 75 k-points, 600-point k-mesh for the density of states): 19 s on 16 vCPUs (AMD EPYC).", "Together these used 18 vCPU-minutes."]}}